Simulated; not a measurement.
{"formula": "Ca2Rh3As4", "space_group": "Fmmm", "property": "magnetic ground state among collinear orders", "method": {"name": "r²SCAN", "program": "dft", "known_error": "On metals with no moment on V to Ni or in an f shell in our tests, it told rightly whether a magnet has a net moment or is an antiferromagnet in 4 of 7, gave moments to 7 of 18 that have no magnetic order, and made weak magnets' moments several times too large. Its competing phases and elements may have used any of our builds. Put on one zero, their energies agreed within 0.13 meV per atom in nine of ten, but about one magnetic run in fifty ended in another state."}, "notes": ["The moments are spins alone, and a site's is that within a sphere whose radius is about 0.4 of its atom's shortest bond.", "A label such as Rh1 counts that element's sites, in the structure's order.", "The polarisation is averaged over about 0.1 eV."], "caution": "Some of these results are doubtful; see the notes after them.", "structure": {"cell": {"a": 5.627, "b": 9.96, "c": 12.436}, "sites": [["Ca", "8i", 0, 0, 0.3617], ["Rh", "4a", 0, 0, 0], ["Rh", "8e", 0.25, 0.25, 0], ["As", "16m", 0, 0.1612, 0.1478]], "relaxed_in": "r²SCAN", "starting_structure": "a calculated one from the Alexandria database"}, "values": {"magnetic_order": "ferromagnetic", "kind_of_order_is_decided_in_this_method": false, "net_moment_μB_per_formula_unit": 0.63, "magnetisation_T": 0.042, "site_moments_μB": {"Rh1": 0.24, "Rh2": 0.14}, "spin_polarisation_at_fermi_level_percent": 39, "list_of_orders": [{"order": "parallel spins", "energy_meV_per_magnetic_atom": 0}, {"order": "no moments", "energy_meV_per_magnetic_atom": 4.5}]}, "ground_state": {"method": "r²SCAN", "program": "dft", "energy_above_hull_meV_per_atom": 127}, "notes_on_the_results": {"notes": ["By their coarse meshes of k-points, the list's energies can be several meV off.", "The magnetic order is undecided, since the lowest states are too close to rank with confidence. One of them has no moments, and the values are for another. DFT often gives a metal weak moments that the real one lacks, so this one's may not be real.", "This is the lowest state found from seven collinear starts. The list's distances and energies, per Rh, are from rougher runs with fewer k-points, on the structure relaxed from parallel spins. With the two compared states relaxed and with the full k-points, the best other state lies 3.3 meV per Rh higher."]}}